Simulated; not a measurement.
{"reaction": "[Co(C₂H₇NO)(H₂O)₄]³⁺ + e⁻ ⇌ [Co(C₂H₇NO)(H₂O)₄]²⁺", "what": "Reduction of Co(III) with 1 × ethanolamine, at a net charge of +3, to Co(II), with no proton", "ligand": {"name": "ethanolamine", "as_a_neutral_molecule": "C₂H₇NO", "SMILES_without_its_movable_protons,_and_with_its_donors_numbered": "[NH2:1]CC[O-:2]"}, "about": "An equilibrium in water at 25 °C and infinite dilution, of the sort that decides what wet etches, cleans and polishes dissolve and keep in solution. A complex here has one central atom, and is given in its lowest form found, with whatever number of bound waters that has. Ions and ligands are crossed to fill series, so many of these species would really precipitate, polymerise or react further, or form too slowly to be seen, and none of that is considered.", "series": ["Reduction of M(III) with 1 × ethanolamine, at a net charge of +3, to M(II), with no proton", "Reduction of Co(III) with 1 × L, at a net charge of +3, to Co(II), with no proton", "Reduction of Co(III) with n × ethanolamine, at a net charge of +3, to Co(II), with no proton", "Reduction of Co(III) with 1 × ethanolamine, at a net charge of q, to Co(II), with no proton"], "method": {"solvent": "There are two models of the water, both inside a continuum. The fuller one gives each solute 12 explicit outer waters, beyond any that are bound to its centre. The other has no outer waters. The continuum has no hydrogen bonds, and hydrates small or highly charged ions too weakly, so without outer waters a reaction that neutralises charge is often too favourable by many powers of ten.", "structures": "The learned potential OrbMol-v2, with a cheap continuum and corrections from DFT, searched the number of bound waters, the donors, the protons' places, the shape and the conformation. The lowest forms were then relaxed in B3LYP-D4 by PySCF, in C-PCM water with SMD's radii, with def2-SVP on H to F, def2-TZVP on heavier atoms (less the main groups' f functions), and diffuse functions on N, chalcogens and halogens. They were ranked by their free energy in ωB97M-V, the main method, less 8 kJ/mol for each bound water, which is our estimate of its gain from outer waters. The lowest was given outer waters, as were any close second and any likely form with one or two more bound waters, which may last only among outer ones. The lowest of those was then taken, by that method and the potential's vibrations, or by DFT's own where those were in doubt. It's used in every method. The model with no outer waters uses the form from which that cluster was begun, which needn't be its own lowest. Except under its clusters, a species is described below as it is with no outer waters.", "outer_waters": "The learned potential searched about 250 arrangements of the outer waters on that form, and B3LYP-D4 relaxed the whole of the likeliest cluster in which the solute keeps its protons and ligands. Its vibrations are from one-sided differences of DFT's forces, less the potential's estimate of their anharmonic error. A solute X has the chemical potential of X(H₂O)₁₂, less that of (H₂O)₁₂ at a twelfth of the liquid's concentration. One minimum so stands for the liquid's many arrangements. Bound waters may come off as it relaxes, which leaves more than 12 outer ones, and those further ones are subtracted at water's own chemical potential. The solute's conformation isn't searched again among the waters, so it may keep an inner hydrogen bond that they would really open. A free ligand, or an ion with only water's ligands, usually has the mean of two or three independent searches. Any CCSD(T) value with outer waters is ωB97M-V's, plus what CCSD(T) changes in the reaction without them, in which each proton is for this counted as H₃O⁺ less H₂O. There is none if a species has another form among the waters.", "free_energies": "All methods share the terms for nuclear motion: a rigid rotor with B3LYP-D4's unscaled harmonic vibrations, from differences of its forces, with Grimme's free-rotor entropy for modes under about 100 cm⁻¹. Small imaginary wavenumbers, which waters' nearly free turns often give, count as real. The terms include the spin's multiplicity and the symmetry number, which for a complex and its clusters is that of its donors on the nearest ideal polyhedron, halved if it's chiral and its ligand isn't. A linear complex has the whole molecule's, if that is larger. Other forms, conformers and orbital degeneracy aren't counted. Solutes are at 1 mol/L, and water is the pure liquid.", "stand_ins": "So it searched again, with a closed-shell element standing in for the centre, for the forms of [Co(C₂H₇NO)(H₂O)₄]³⁺. DFT relaxed both results with the real element, and the second was taken if it was clearly lower or a new form.", "energies": "Final energies are single points by PySCF, in the def2-TZVPD basis with density fitting, in SMD's continuum of water at 25 °C, with SMD18's radii for Br and I and at least 2 Å for each metal. Elements past Kr have def2's scalar-relativistic core potentials, and there is no other relativity, no spin–orbit coupling and no counterpoise correction. The second continuum is C-PCM, with 1.2 times the van der Waals radii (1.32 Å for H, and at least 2.4 Å for metals) and no surface tensions. The values in a vacuum are on the same structures. There most ions with two or more negative charges don't bind their last electrons, which only the basis holds in. Open shells are unrestricted. Several fillings of the centre's open shell were tried where its levels lie close. ", "water": "With outer waters, a water molecule's chemical potential is the step from (H₂O)₁₂ to (H₂O)₁₃, by the means of about 16 searches of each. Without them, it's that of one molecule in the continuum, at 55.34 mol/L.", "protons": "With outer waters, the proton's chemical potential is calculated, as the step from (H₂O)₁₂ to H⁺(H₂O)₁₂. Without them it isn't calculated: its hydration free energy is −1112.5 kJ/mol, which Tissandier and colleagues derived from measurements (as given by Kelly, Cramer and Truhlar, J. Phys. Chem. B 111, 408).", "electrons": "The electron is at the standard hydrogen electrode, with H₂ gas at 1 bar calculated in the same method.", "properties": "Charges, spins and Wiberg's bond orders are of ωB97M-V's orbitals in SMD, in intrinsic atomic orbitals that are built on the free atoms' Hartree–Fock orbitals. The frontier levels are that calculation's too, where the lowest empty one is often a diffuse state, and the dipole is about the centre of mass.", "tests": "Of 464 species that were searched again with twice the starts, 13 came out over 14 kJ/mol lower with outer waters, which is 2.5 powers of ten in a constant, and 13 as much higher. The largest fall was 25 kJ/mol. Of 925 searches of outer waters on ions that had several, 1 ended over 25 kJ/mol above their middle one, or the lower of two. Such a stray is left out, but wouldn't be noticed in a complex with a ligand, which nearly always has only one. In 189 reactions with no outer waters, ωB97M-V/def2-QZVPPD was 2.9 kJ/mol from the main method on average (4.2% of their free energies' mean size). In 189 reactions with no outer waters, ωB97M-V by Psi4 was 0.9 kJ/mol from the main method on average (1.3% of their free energies' mean size).", "runs": "The runs below include those on rival forms, whose warnings needn't apply to the forms that are used."}, "results": [{"model": "with 12 outer waters", "equation": "[Co(C₂H₇NO)(H₂O)₄]³⁺ + e⁻ ⇌ [Co(C₂H₇NO)(H₂O)₄]²⁺", "known_error": "Against 76 potentials that were measured, or follow from measured constants, ωB97M-V's values with 12 outer waters were 0.20 V off on average (34% of their mean size), with a mean error of +0.12. The other methods' average misses were: PBE0-D3(BJ) 0.19, r²SCAN-D4 0.31, CCSD(T) 0.08 (on 12). Between like-charged cases that differ only in the ion or the ligand, the 104 changes were off by 35% of their measured mean size, and 96% of the 83 of 0.2 V or more had the right sign. Within one oxidation state, the 46 changes were off by 14% of their measured mean size, and 100% of the 35 of 0.2 V or more had the right sign. The check of ωB97M-V, whose marks were 0.3 V, 50% and 85%, was passed. For the 11 with this case's charges, the mean error was +0.10, with a standard deviation of 0.11. For the 7 with this ion, the mean error was +0.07, with a standard deviation of 0.13. Too few have this ligand to give an error for those.", "scatter": "Independent searches of one solute's outer waters scatter by about 6 kJ/mol, which here is a standard deviation of about 0.08 in the value.", "standard potential against the hydrogen electrode, in V": {"ωB97M-V": 1.43, "PBE0-D3(BJ)": 1.62, "r²SCAN-D4": 0.68}, "agreement": "The 3 methods agree in sign, and span 0.94, or 66% of ωB97M-V's value. They share the structures and the model of the water, whose errors aren't in that spread."}, {"model": "with no outer waters", "equation": "[Co(C₂H₇NO)(H₂O)₄]³⁺ + e⁻ ⇌ [Co(C₂H₇NO)(H₂O)₄]²⁺", "known_error": "Against 76 potentials that were measured, or follow from measured constants, ωB97M-V's values with no outer waters were 0.47 V off on average (83% of their mean size), with a mean error of +0.43. The other methods' average misses were: PBE0-D3(BJ) 0.36, r²SCAN-D4 0.27, LC-ωPBE-D3(BJ) 0.44, CCSD(T) 0.29 (on 12). Between like-charged cases that differ only in the ion or the ligand, the 104 changes were off by 29% of their measured mean size, and 99% of the 83 of 0.2 V or more had the right sign. Within one oxidation state, the 46 changes were off by 18% of their measured mean size, and 100% of the 35 of 0.2 V or more had the right sign. The check of ωB97M-V, whose marks were 0.3 V, 50% and 85%, was missed. For the 11 with this case's charges, the mean error was +0.71, with a standard deviation of 0.29. For the 7 with this ion, the mean error was +0.54, with a standard deviation of 0.31. Too few have this ligand to give an error for those.", "standard potential against the hydrogen electrode, in V": {"ωB97M-V": 2.35, "PBE0-D3(BJ)": 2.35, "r²SCAN-D4": 1.49, "LC-ωPBE-D3(BJ)": 2.16}, "agreement": "The 4 methods agree in sign, and span 0.86, or 37% of ωB97M-V's value. They share the structures and the model of the water, whose errors aren't in that spread.", "in_another_continuum": {"ωB97M-V in C-PCM": 2.92}}], "free_energy's_parts_kJ_per_mol, with H₂ as the reductant": {"ωB97M-V energy in a vacuum": -111.3, "ωB97M-V SMD solvation": 1058.2, "the protons' cited hydration": -1112.5, "B3LYP-D4 nuclear motion, with spin and symmetry": -61.1, "total with no outer waters": -226.7, "ωB97M-V change to the model with outer waters": 88.9, "total with 12 outer waters": -137.8}, "species": [{"species": "[Co(C₂H₇NO)(H₂O)₄]³⁺", "spin": "singlet", "spins_tried": ["singlet", "quintet"], "coordination_number": 6, "shape": "octahedral", "opposite_each_other": ["H₂O and H₂O", "H₂O and alcohol OH of C₂H₇NO", "H₂O and amine N of C₂H₇NO"], "bonds_to_the_centre": [{"donor": "alcohol OH of C₂H₇NO", "B3LYP-D4_lengths_Å": [1.912], "ωB97M-V_bond_orders": [0.36]}, {"donor": "amine N of C₂H₇NO", "B3LYP-D4_lengths_Å": [1.923], "ωB97M-V_bond_orders": [0.54]}, {"donor": "H₂O", "B3LYP-D4_lengths_Å": [1.92, 1.921, 1.922, 1.959], "ωB97M-V_bond_orders": [0.35, 0.34, 0.35, 0.28]}], "ωB97M-V_charges_e": {"Co": 1.46, "C₂H₇NO": 0.65, "H₂O, on average": 0.22}, "the_ligands'_movable_protons_are_on": {"alcohol O, bound to the centre": 1}, "most_positive_proton": {"on": "O", "ωB97M-V_charge_e": 0.459, "B3LYP-D4_bond_length_Å": 0.976}, "ωB97M-V_levels_eV": {"highest filled": -12.173, "lowest empty": -1.293}, "ωB97M-V_dipole_D": 3.64, "ωB97M-V_SMD_solvation_energy_kJ_per_mol": -1922.3, "B3LYP-D4_zero_point_energy_kJ_per_mol": 550.4, "symmetry_number": 1, "searched": {"relaxations by the learned potential": 528, "constitutions ranked by DFT": 31, "forms that DFT began to relax": 23}, "other_forms": [{"form": "[Co(C₂H₇NO)(H₂O)₅]³⁺", "spin": "singlet", "shape": "octahedral", "donors": {"amine N of C₂H₇NO": 1, "H₂O": 5}, "the_ligands'_movable_protons_are_on": {"alcohol O": 1}, "free_energy_above_it_with_no_outer_waters_kJ_per_mol": {"ωB97M-V": 22.2, "PBE0-D3(BJ)": 18.4, "r²SCAN-D4": 16.1, "LC-ωPBE-D3(BJ)": 25.7}}, {"form": "[Co(C₂H₇NO)(H₂O)₅]³⁺", "spin": "quintet", "shape": "octahedral", "donors": {"alcohol O of C₂H₇NO": 1, "H₂O": 5}, "the_ligands'_movable_protons_are_on": {"amine N": 1}, "free_energy_above_it_with_no_outer_waters_kJ_per_mol": {"ωB97M-V": 22.3, "PBE0-D3(BJ)": -20.6, "r²SCAN-D4": 0.5, "LC-ωPBE-D3(BJ)": 20.6}}], "B3LYP-D4_harmonic_wavenumbers_cm⁻¹": "96 118 152 159 179 186 214 222 227 263 265 281 304 317 351 421 438 468 493 503 517 577 597 648 657 696 720 767 810 855 868 874 906 912 986 1044 1062 1159 1191 1239 1285 1315 1383 1438 1447 1465 1569 1581 1583 1618 1624 3091 3094 3159 3172 3443 3515 3682 3684 3690 3695 3704 3751 3752 3763 3776", "B3LYP-D4_atoms_Å": "Co 0.000 0.000 0.000; N 0.235 -1.186 -1.495; C 0.946 -2.413 -1.047; C 0.419 -2.766 0.322; O 0.484 -1.509 1.070; H -0.700 -1.410 -1.856; H 0.749 -0.716 -2.250; H 2.020 -2.185 -1.006; H 0.776 -3.231 -1.761; H -0.627 -3.103 0.293; H 1.046 -3.504 0.838; O -0.243 1.169 1.553; O -0.359 1.493 -1.155; O 1.842 0.540 -0.014; O -1.867 -0.458 0.046; H -2.455 0.317 0.122; H 2.158 0.912 -0.858; H 0.570 1.287 2.078; H -1.115 1.389 -1.763; H 2.479 -0.151 0.246; H 0.023 -1.574 1.928; H -0.933 0.883 2.178; H -0.539 2.300 -0.637; H -2.113 -1.058 0.775", "forms_compared_with_outer_waters": {"about": "Each is from its own search, and as DFT left it. Their free energies are by ωB97M-V and the learned potential's vibrations, and are unsure by about 10 kJ/mol. ", "forms": [{"form": "[Co(C₂H₇NO)(H₂O)₄]³⁺", "spin": "singlet", "shape": "octahedral", "donors": {"amine N of C₂H₇NO": 1, "alcohol OH of C₂H₇NO": 1, "H₂O": 4}, "the_ligands'_movable_protons_are_on": {"alcohol O, bound to the centre": 1}, "free_energy_kJ_per_mol": 0}, {"form": "[Co(C₂H₇NO)(H₂O)₅]³⁺", "spin": "singlet", "shape": "octahedral", "donors": {"amine N of C₂H₇NO": 1, "H₂O": 5}, "the_ligands'_movable_protons_are_on": {"alcohol O": 1}, "free_energy_kJ_per_mol": 24}]}, "its_clusters_with_outer_waters": [{"hydrogen_bonds_given_to_the_outer_waters": 10, "hydrogen_bonds_taken_from_them": 0, "ωB97M-V_charge_on_them_e": 0.88, "B3LYP-D4_bonds_to_the_centre_Å": {"alcohol OH of C₂H₇NO": [1.926], "amine N of C₂H₇NO": [1.933], "H₂O": [1.911, 1.916, 1.924, 1.936]}, "ωB97M-V_chemical_potential_less_that_with_no_outer_waters_kJ_per_mol": -95.5}], "the_first_cluster's_B3LYP-D4_atoms_Å": "Co 0.000 0.000 0.000; N 0.326 -0.706 -1.770; C 1.191 -1.908 -1.662; C 0.771 -2.653 -0.415; O 0.758 -1.655 0.631; H -0.570 -0.928 -2.225; H 0.776 0.022 -2.331; H 2.232 -1.572 -1.575; H 1.090 -2.538 -2.557; H -0.235 -3.086 -0.519; H 1.487 -3.441 -0.146; O -0.263 0.559 1.835; O -0.687 1.605 -0.778; O 1.764 0.767 -0.045; O -1.733 -0.817 0.053; H -2.160 -0.919 -0.843; H 1.810 1.688 0.324; H 0.475 0.404 2.474; H -1.622 1.572 -1.126; H 2.421 0.246 0.513; H 0.335 -2.003 1.480; H -0.769 1.379 2.077; H -0.609 2.460 -0.255; H -2.372 -0.305 0.638; O -0.983 6.109 -1.014; H -1.831 6.529 -0.797; H -1.045 5.912 -1.962; O 3.511 -0.385 1.561; H 3.772 -1.287 1.321; H 2.925 -0.483 2.349; O -5.177 1.387 -0.134; H -5.835 0.740 -0.430; H -4.682 0.942 0.593; O -0.486 3.893 0.503; H 0.474 3.876 0.715; H -0.661 4.695 -0.048; O -3.394 0.410 1.698; H -3.287 -0.234 2.434; H -2.948 1.234 1.996; O 2.120 3.237 1.020; H 2.857 3.707 0.597; H 2.362 3.181 1.959; O 1.593 -0.413 3.522; H 1.046 -1.231 3.542; H 1.722 -0.144 4.444; O -0.184 -2.439 2.930; H -1.107 -2.161 3.155; H -0.119 -3.380 3.151; O -1.858 2.620 2.399; H -1.820 3.020 3.281; H -1.451 3.268 1.770; O -2.719 -1.538 3.577; H -2.679 -1.181 4.479; H -3.365 -2.261 3.629; O -2.588 -0.933 -2.453; H -2.915 -0.001 -2.461; H -3.336 -1.493 -2.710; O -3.129 1.646 -1.872; H -3.920 1.606 -1.268; H -3.274 2.398 -2.466"}, {"species": "[Co(C₂H₇NO)(H₂O)₄]²⁺", "spin": "quartet", "spins_tried": ["quartet"], "ωB97M-V_⟨S²⟩": 3.755, "coordination_number": 6, "shape": "octahedral", "opposite_each_other": ["H₂O and H₂O", "H₂O and alcohol OH of C₂H₇NO", "H₂O and amine N of C₂H₇NO"], "bonds_to_the_centre": [{"donor": "amine N of C₂H₇NO", "B3LYP-D4_lengths_Å": [2.117], "ωB97M-V_bond_orders": [0.23]}, {"donor": "alcohol OH of C₂H₇NO", "B3LYP-D4_lengths_Å": [2.157], "ωB97M-V_bond_orders": [0.14]}, {"donor": "H₂O", "B3LYP-D4_lengths_Å": [2.124, 2.129, 2.132, 2.148], "ωB97M-V_bond_orders": [0.16, 0.16, 0.16, 0.15]}], "ωB97M-V_charges_e": {"Co": 1.41, "C₂H₇NO": 0.23, "H₂O, on average": 0.09}, "ωB97M-V_spin_on_the_centre": 2.79, "the_ligands'_movable_protons_are_on": {"alcohol O, bound to the centre": 1}, "most_positive_proton": {"on": "O", "ωB97M-V_charge_e": 0.435, "B3LYP-D4_bond_length_Å": 0.971}, "ωB97M-V_levels_eV": {"highest filled": -10.034, "lowest empty": 0.455}, "ωB97M-V_dipole_D": 1.83, "ωB97M-V_SMD_solvation_energy_kJ_per_mol": -864.1, "B3LYP-D4_zero_point_energy_kJ_per_mol": 523.2, "symmetry_number": 1, "searched": {"relaxations by the learned potential": 704, "constitutions ranked by DFT": 73, "forms that DFT began to relax": 19}, "other_forms": [{"form": "[Co(C₂H₇NO)(H₂O)₅]²⁺", "spin": "quartet", "shape": "octahedral", "donors": {"amine N of C₂H₇NO": 1, "H₂O": 5}, "the_ligands'_movable_protons_are_on": {"alcohol O": 1}, "free_energy_above_it_with_no_outer_waters_kJ_per_mol": {"ωB97M-V": 21.8, "PBE0-D3(BJ)": 19.9, "r²SCAN-D4": 18.1, "LC-ωPBE-D3(BJ)": 26.3}}, {"form": "[Co(C₂H₇NO)(H₂O)₃]²⁺", "spin": "quartet", "shape": "trigonal bipyramidal", "donors": {"amine N of C₂H₇NO": 1, "alcohol OH of C₂H₇NO": 1, "H₂O": 3}, "the_ligands'_movable_protons_are_on": {"alcohol O, bound to the centre": 1}, "free_energy_above_it_with_no_outer_waters_kJ_per_mol": {"ωB97M-V": 21.9, "PBE0-D3(BJ)": 16.7, "r²SCAN-D4": 21.6, "LC-ωPBE-D3(BJ)": 15.4}}], "B3LYP-D4_harmonic_wavenumbers_cm⁻¹": "13 74 84 91 97 128 129 138 148 159 166 177 188 222 245 259 295 306 314 339 358 370 391 398 412 442 523 546 566 586 600 622 873 894 1000 1018 1071 1087 1176 1224 1287 1322 1389 1440 1455 1471 1578 1581 1585 1587 1589 3047 3060 3113 3122 3477 3546 3749 3751 3752 3753 3776 3826 3826 3828 3830", "B3LYP-D4_atoms_Å": "Co 0.000 0.000 0.000; N 2.084 0.313 -0.202; C 2.734 -0.970 -0.547; C 2.128 -2.081 0.288; O 0.703 -2.038 0.067; H 2.302 1.019 -0.909; H 2.458 0.673 0.680; H 2.552 -1.167 -1.614; H 3.823 -0.940 -0.385; H 2.336 -1.927 1.359; H 2.525 -3.060 -0.020; O -0.663 2.022 -0.045; O -0.316 -0.284 -2.081; O 0.169 0.143 2.120; O -2.086 -0.469 0.209; H 0.466 -0.446 -2.633; H -2.473 -0.268 1.076; H -0.656 0.217 2.627; H -1.458 2.191 -0.575; H -0.011 2.679 -0.340; H 0.248 -2.632 0.685; H -2.322 -1.394 0.032; H 0.685 -0.555 2.555; H -0.836 0.391 -2.544", "forms_compared_with_outer_waters": {"about": "Each is from its own search, and as DFT left it. Their free energies are by ωB97M-V and the learned potential's vibrations, and are unsure by about 10 kJ/mol. ", "forms": [{"form": "[Co(C₂H₇NO)(H₂O)₄]²⁺", "spin": "quartet", "shape": "octahedral", "donors": {"amine N of C₂H₇NO": 1, "alcohol OH of C₂H₇NO": 1, "H₂O": 4}, "the_ligands'_movable_protons_are_on": {"alcohol O, bound to the centre": 1}, "free_energy_kJ_per_mol": 0}, {"form": "[Co(C₂H₇NO)(H₂O)₅]²⁺", "spin": "quartet", "shape": "octahedral", "donors": {"amine N of C₂H₇NO": 1, "H₂O": 5}, "the_ligands'_movable_protons_are_on": {"alcohol O": 1}, "free_energy_kJ_per_mol": 9}]}, "its_clusters_with_outer_waters": [{"hydrogen_bonds_given_to_the_outer_waters": 10, "hydrogen_bonds_taken_from_them": 4, "ωB97M-V_charge_on_them_e": 0.42, "B3LYP-D4_bonds_to_the_centre_Å": {"amine N of C₂H₇NO": [2.127], "alcohol OH of C₂H₇NO": [2.172], "H₂O": [2.129, 2.152, 2.176, 2.176]}, "ωB97M-V_chemical_potential_less_that_with_no_outer_waters_kJ_per_mol": -13.7}], "the_first_cluster's_B3LYP-D4_atoms_Å": "Co 0.000 0.000 0.000; N 2.115 -0.200 0.100; C 2.488 -1.426 -0.631; C 1.575 -2.562 -0.211; O 0.207 -2.133 -0.352; H 2.606 0.609 -0.286; H 2.414 -0.273 1.076; H 2.373 -1.230 -1.706; H 3.535 -1.717 -0.449; H 1.751 -2.827 0.844; H 1.754 -3.452 -0.834; O -0.126 2.069 0.486; O 0.334 0.504 -2.091; O -0.391 -0.479 2.086; O -2.128 -0.015 -0.316; H 0.630 1.440 -2.138; H -2.554 0.735 0.166; H -0.685 -1.419 2.135; H -1.054 2.344 0.680; H 0.208 2.616 -0.267; H -0.339 -2.589 0.349; H -2.627 -0.840 -0.098; H 0.445 -0.404 2.621; H -0.497 0.441 -2.613; O 1.225 3.076 -1.629; H 2.101 3.063 -1.162; H 1.164 3.925 -2.089; O -1.690 -2.797 -2.335; H -0.907 -2.603 -1.776; H -1.886 -1.941 -2.770; O 3.439 2.749 -0.106; H 4.125 3.432 -0.059; H 3.031 2.716 0.795; O -2.165 -0.091 -3.053; H -2.813 0.399 -3.581; H -2.396 0.063 -2.107; O -3.286 -2.483 -0.121; H -4.233 -2.648 -0.239; H -2.847 -2.718 -0.979; O 1.864 4.617 3.919; H 1.078 4.600 4.488; H 1.808 5.467 3.456; O -0.829 -5.501 2.712; H -1.275 -5.658 3.560; H -1.124 -6.230 2.144; O -1.288 -3.018 1.650; H -1.172 -3.922 2.030; H -2.151 -2.994 1.179; O 1.919 -0.013 3.379; H 1.867 0.030 4.346; H 2.014 0.926 3.074; O 2.007 2.447 2.224; H 1.922 3.235 2.811; H 1.163 2.384 1.724; O -2.192 1.080 3.481; H -1.562 0.467 3.028; H -2.864 0.506 3.879; O -2.767 2.209 1.111; H -2.719 1.896 2.053; H -3.467 2.877 1.062"}], "run_times": ["a search by a learned potential (OrbMol-v2, with a cheap continuum), with single points and forces by B3LYP-D4 in C-PCM water in PySCF, 4 runs (27 to 30 atoms): 528 to 1,478 s each on 8 vCPUs (AMD EPYC, Intel Xeon).", "relaxation of the likeliest forms by B3LYP-D4 in C-PCM water, in PySCF, 2 runs (27 atoms): 668 to 772 s each on 8 vCPUs (AMD EPYC, Intel Xeon).", "a search by a learned potential (OrbMol-v2, with a cheap continuum and a closed-shell stand-in for the centre), with single points and forces by B3LYP-D4 in C-PCM water in PySCF (27 atoms): 1,047 s on 8 vCPUs (AMD EPYC).", "relaxation of the likeliest forms by B3LYP-D4 in C-PCM water, in PySCF, 4 runs (27 to 30 atoms): 244 to 2,844 s each on 16 vCPUs (AMD EPYC, Intel Xeon).", "a search by a learned potential (OrbMol-v2, with a cheap continuum), with single points by B3LYP-D4 in C-PCM water in PySCF, 3 runs (3 to 30 atoms): 18 to 1,057 s each on 8 vCPUs (AMD EPYC).", "relaxation of the likeliest forms by B3LYP-D4 in C-PCM water, in PySCF (3 atoms): 17 s on 4 vCPUs (AMD EPYC).", "vibrations by B3LYP-D4 in C-PCM water, in PySCF, 2 runs (2 to 3 atoms): 5 to 7 s each on 4 vCPUs (AMD EPYC).", "def2-TZVPD single points in PySCF, in four functionals in SMD water, and in ωB97M-V also in C-PCM and a vacuum, 14 runs (2 to 27 atoms): 5 to 1,837 s each on 4 vCPUs (AMD EPYC, Intel Xeon).", "vibrations by B3LYP-D4 in C-PCM water, in PySCF, 6 runs (21 to 27 atoms): 509 to 1,411 s each on 16 vCPUs (AMD EPYC).", "a search of outer waters by a learned potential (OrbMol-v2, with a cheap continuum), 4 runs (60 to 63 atoms): 1,099 to 1,574 s each on 32 vCPUs (AMD EPYC).", "relaxation with outer waters by B3LYP-D4 in C-PCM water, in PySCF, 2 runs (60 to 63 atoms): 1,049 to 2,024 s each on 16 vCPUs (AMD EPYC).", "def2-TZVPD single points in PySCF, in three functionals in SMD water, 4 runs (60 to 63 atoms): 972 to 1,466 s each on 32 vCPUs (AMD EPYC, Intel Xeon).", "vibrations with outer waters by B3LYP-D4 in C-PCM water, in PySCF, 7 runs (60 atoms): 1,773 to 2,974 s each on 32 vCPUs (AMD EPYC, Intel Xeon).", "relaxation with outer waters by B3LYP-D4 in C-PCM water, in PySCF, 2 runs (60 to 63 atoms): 1,332 to 1,510 s each on 32 vCPUs (AMD EPYC, Intel Xeon).", "relaxation by B3LYP-D4 in C-PCM water, in PySCF (2 atoms): 17 s on 4 vCPUs (AMD EPYC)."]}